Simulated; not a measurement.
{"formula": "SnP4O11", "space_group": "P2_1/c", "property": "orbital make-up of the electronic states", "method": {"name": "r²SCAN, with Löwdin's projections of the states", "program": "our DFT code", "known_error": "In our tests on 61 crystals, our DFT code and VASP agreed within 0.05 eV on a centre and 1 point on a share nine times in ten, but another choice of orbitals often changes a share by 10 to 60% of itself, and typically moves a centre by 0.1 eV, or by 0.3 for an early metal's d and 0.7 for a metal's p."}, "notes": ["Our DFT code projects the states on free atoms' orbitals, made orthogonal by Löwdin's method, and our own script averages over energy, so counts and shares are approximate.", "A shell's centre is the mean energy of the middle 80% of its filled states, over all its element's atoms, and its marks are the means around their 10% and 90% points. Its count includes its share of the bonds, so a formally empty shell has one too.", "Energies are from the valence-band top, and states are counted down to −12 eV, or −17 for Sn 5s. A shell may have gaps between its marks, so its centre is a mean and needn't be a level. Weight in a distant band can pull a mark far out, and the centre too.", "The shares of the highest filled and the lowest empty state are means over any states that are degenerate with them. Those within 0.3 eV can differ, since a flatter band nearby can outweigh that state.", "The rest of the states lies in shells that aren't named, such as most elements' outer s, or in no orbital, as between the atoms.", "These states are calculated without spin–orbit coupling, which would split Sn 5p.", "The remaining notes are on the crystal's structure and ground state.", "The gap in r²SCAN is typically 20 to 30% too narrow, by our tests."], "caution": "Some of these results are doubtful; see the notes after them.", "structure": {"cell": {"a": 5.966, "b": 22.462, "c": 7.598, "beta": 103.94}, "sites": [["Sn", "4e", -0.0097, 0.1048, 0.4099], ["P", "4e", 0.313, 0.0766, 0.8731], ["P", "4e", 0.3744, 0.6831, 0.518], ["P", "4e", 0.4199, 0.6917, 0.9198], ["P", "4e", 0.4255, 0.0207, 0.2362], ["O", "4e", 0.1006, 0.0808, 0.7292], ["O", "4e", 0.1704, 0.6632, 0.3837], ["O", "4e", 0.2212, 0.679, -0.0004], ["O", "4e", 0.2768, 0.0179, 0.3637], ["O", "4e", 0.2629, 0.0439, 1.041], ["O", "4e", 0.315, 0.6966, 0.703], ["O", "4e", 0.3536, 0.5538, 0.2344], ["O", "4e", 0.3691, 0.1554, 0.5433], ["O", "4e", 0.4092, 0.1401, 0.9453], ["O", "4e", 0.4705, 0.5476, 0.6755], ["O", "4e", 0.4992, 0.7398, 0.467]], "relaxed_in": "r²SCAN", "starting_structure": "a calculated one from the Materials Project"}, "values": {"filled_shells": {"Sn 5s": {"electrons_per_atom": 1.9, "centre_eV": -2.7, "lower_mark_eV": -7.8, "upper_mark_eV": -0.1}, "Sn 5p": {"electrons_per_atom": 0.8, "centre_eV": -5.07, "lower_mark_eV": -7.1, "upper_mark_eV": -2.0}, "P 3p": {"electrons_per_atom": 1.1, "centre_eV": -6.9, "lower_mark_eV": -11.0, "upper_mark_eV": -2.7}, "O 2p": {"electrons_per_atom": 4.8, "centre_eV": -4.23, "lower_mark_eV": -8.4, "upper_mark_eV": -1.8}}, "shares_within_0.3_eV_of_the_valence_band_top_percent": {"Sn 5s": 49, "O 2p": 36, "P 3p": 3, "Sn 5p": 2, "the rest": 10}, "shares_within_0.3_eV_of_the_conduction_band_bottom_percent": {"Sn 5p": 70, "O 2p": 6, "P 3p": 4, "the rest": 20}, "shares_of_the_highest_filled_state_percent": {"Sn 5s": 49, "O 2p": 38, "P 3p": 3, "Sn 5p": 1, "the rest": 9}, "shares_of_the_lowest_empty_state_percent": {"Sn 5p": 71, "O 2p": 4, "P 3p": 2, "the rest": 23}}, "ground_state": {"method": "r²SCAN", "program": "our DFT code", "energy_above_hull_meV_per_atom": 44, "magnetic_order": "none"}, "notes_on_the_results": {"notes": ["What a shell has below the lowest energy that is counted, as in the 2s bands of N, O and F, is left out, so its count can be short. That limit may run through a band here, so the marks and centres of P 3p may depend on it.", "The remaining notes are on the crystal's structure and ground state.", "The crystal's relaxation moved far from the starting structure.", "Another structure of this formula, one from the Materials Project in space group Cmce, lies 19 meV per atom below the crystal."]}, "run_times": {"this_property": ["Our DFT code, r²SCAN single point with density of states (64 atoms, 60 k-points, 240-point k-mesh for the density of states): 6.3 min on 16 vCPUs (Intel Xeon)."]}}